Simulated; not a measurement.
{"material": "amorphous Sm₂O₃ on 4H-SiC", "family": "amorphous insulators on GaN and silicon carbide", "design": {"channel": "4H-SiC", "host": "Sm", "guest": null, "share": 0.4, "nitrogen": 0}, "what": "one periodic stack of partly crystallised Sm₂O₃ and 4H-SiC(0001), with two interfaces", "formula": "Sm36C120H24O66Si120", "method": "Quenched from the melt with the learned potential PET-MAD, and partly relaxed in r²SCAN (our DFT code) with the channel's inner planes held. The barriers use this stack's line-up, HSE06 edges for the channel, and dielectric-dependent PBE0 edges for the vibrating glass. The channel is two mirrored halves, whose backs are capped with hydrogen and face each other across a gap.", "check_against_measurements": {"summary": "Barriers for holes were compared with 18 photoemission values from three groups, mostly of simple oxides on GaN. A change of insulator within one group's values was 0.63 eV off, against 1.03 eV for predicting no change, but among the metal oxides alone it was hardly better than predicting no change. Barriers for electrons failed the same check (1.6 eV off, no better than no change), and oxynitrides, the interface's own dipole and the other properties are unchecked.", "properties": {"barrier for holes": {"bar": "missed, with an error in a change of 0.63 eV, where 0.5 was allowed and predicting no change gives 1.03", "least_change_taken_as_resolved": "0.65 eV"}}, "failed": {"barrier for electrons": "an error in a change of 1.63 eV, against a bar of 0.50 and 1.60 for predicting no change"}}, "known_limit": "Against 12 measured cases on GaN and SiC, ten of this method's conduction edges were within about 0.8 eV, as often high as low. MgO's was about 3 eV too low, and that of an oxide of Al and Ti 1.5 eV too high. So a change in the barrier for electrons between insulators was no better than predicting none. Where our DFT code holds a lanthanide's 4f shell in the core, it uses pslibrary's PAW files with an added f projector. That projector was set by agreement with VASP, so a repeat in VASP isn't wholly independent.", "caveats": ["The learned potential treated Sm as Y. DFT has Sm with its 4f shell in the core, so the edges leave out any 4f levels.", "By our own rule, a cell is partly crystallised if its cations' strongest Bragg peak is over half a perfect crystal's. Glassy ones have 0.15 to 0.4 of it, and some lie between.", "The hybrid's gaps of these glasses can miss those of real films by about 2 eV either way. Silica's is 9.9 eV against a measured 8.9 (Afanas'ev and Stesmans, 2000), and MgO's barriers on GaN are 2.3 eV for holes and 0.1 for electrons, against a measured 1.2 and 2.8 (Supardan and colleagues, 2019)."], "caution": "Some of these results are doubtful; see the notes after them.", "quench_ps": 13.8, "partly_crystallised": true, "strongest_bragg_peak_of_the_cations": 0.589, "barriers_ev": {"electrons": 0.041, "holes": 1.834}, "r2scan_gap_at_one_k_point_ev": 1.279, "largest_force_left_ev_angstrom": 0.282, "structure_from_learned_potential": {"lattice_angstrom": [[9.228, 5.328, 0.0], [-9.228, 5.328, 0.0], [0.0, 0.0, 45.387]], "sites_fractional": [["Si", 0.9979, 0.4969, 0.6043], ["Si", 0.1618, 0.8293, 0.6057], ["Si", 0.9962, 0.9961, 0.604], ["Si", 0.1698, 0.3372, 0.6032], ["Si", 0.3338, 0.6696, 0.6053], ["Si", 0.3315, 0.166, 0.5956], ["Si", 0.504, 0.5016, 0.6042], ["Si", 0.6642, 0.8352, 0.6036], ["Si", 0.4986, 0.0073, 0.6041], ["Si", 0.6702, 0.3334, 0.6053], ["Si", 0.8329, 0.6667, 0.6054], ["Si", 0.8367, 0.1662, 0.6051], ["C", 0.1659, 0.6653, 0.5907], ["C", 0.329, 0.9976, 0.5896], ["C", 0.1639, 0.1658, 0.5897], ["C", 0.337, 0.504, 0.5903], ["C", 0.4977, 0.8374, 0.5907], ["C", 0.5018, 0.3325, 0.5902], ["C", 0.6673, 0.6685, 0.5901], ["C", 0.8329, 0.9996, 0.5898], ["C", 0.6692, 0.1682, 0.5905], ["C", 0.8321, 0.4998, 0.5906], ["C", 0.9992, 0.8324, 0.5903], ["C", 0.0011, 0.3328, 0.5898], ["Si", 0.1663, 0.666, 0.549], ["Si", 0.3323, 0.9985, 0.5476], ["Si", 0.1652, 0.1661, 0.5475], ["Si", 0.3341, 0.5018, 0.5487], ["Si", 0.4995, 0.8339, 0.5488], ["Si", 0.5014, 0.3339, 0.5477], ["Si", 0.667, 0.6674, 0.5487], ["Si", 0.8329, 0.9997, 0.5485], ["Si", 0.6678, 0.1671, 0.5488], ["Si", 0.8332, 0.5, 0.5489], ["Si", 0.9993, 0.8324, 0.5488], ["Si", 0.9999, 0.3335, 0.5485], ["C", 0.1667, 0.5, 0.5346], ["C", 0.3333, 0.8333, 0.5346], ["C", 0.1667, 1.0, 0.5346], ["C", 0.3333, 0.3333, 0.5346], ["C", 0.5, 0.6667, 0.5346], ["C", 0.5, 0.1667, 0.5346], ["C", 0.6667, 0.5, 0.5346], ["C", 0.8333, 0.8333, 0.5346], ["C", 0.6667, 1.0, 0.5346], ["C", 0.8333, 0.3333, 0.5346], ["C", 0.0, 0.6667, 0.5346], ["C", 0.0, 0.1667, 0.5346], ["Si", 0.1667, 0.5, 0.4928], ["Si", 0.3333, 0.8333, 0.4928], ["Si", 0.1667, 1.0, 0.4928], ["Si", 0.3333, 0.3333, 0.4928], ["Si", 0.5, 0.6667, 0.4928], ["Si", 0.5, 0.1667, 0.4928], ["Si", 0.6667, 0.5, 0.4928], ["Si", 0.8333, 0.8333, 0.4928], ["Si", 0.6667, 1.0, 0.4928], ["Si", 0.8333, 0.3333, 0.4928], ["Si", 0.0, 0.6667, 0.4928], ["Si", 0.0, 0.1667, 0.4928], ["C", 0.1667, 0.6667, 0.4789], ["C", 0.3333, 0.0, 0.4789], ["C", 0.1667, 0.1667, 0.4789], ["C", 0.3333, 0.5, 0.4789], ["C", 0.5, 0.8333, 0.4789], ["C", 0.5, 0.3333, 0.4789], ["C", 0.6667, 0.6667, 0.4789], ["C", 0.8333, 0.0, 0.4789], ["C", 0.6667, 0.1667, 0.4789], ["C", 0.8333, 0.5, 0.4789], ["C", 0.0, 0.8333, 0.4789], ["C", 0.0, 0.3333, 0.4789], ["Si", 0.1667, 0.6667, 0.4374], ["Si", 0.3333, 0.0, 0.4374], ["Si", 0.1667, 0.1667, 0.4374], ["Si", 0.3333, 0.5, 0.4374], ["Si", 0.5, 0.8333, 0.4374], ["Si", 0.5, 0.3333, 0.4374], ["Si", 0.6667, 0.6667, 0.4374], ["Si", 0.8333, 0.0, 0.4374], ["Si", 0.6667, 0.1667, 0.4374], ["Si", 0.8333, 0.5, 0.4374], ["Si", 0.0, 0.8333, 0.4374], ["Si", 0.0, 0.3333, 0.4374], ["C", 1.0, 0.5, 0.4236], ["C", 0.1667, 0.8333, 0.4236], ["C", 0.0, 0.0, 0.4236], ["C", 0.1667, 0.3333, 0.4236], ["C", 0.3333, 0.6667, 0.4236], ["C", 0.3333, 0.1667, 0.4236], ["C", 0.5, 0.5, 0.4236], ["C", 0.6667, 0.8333, 0.4236], ["C", 0.5, 1.0, 0.4236], ["C", 0.6667, 0.3333, 0.4236], ["C", 0.8333, 0.6667, 0.4236], ["C", 0.8333, 0.1667, 0.4236], ["Si", 1.0, 0.5, 0.3819], ["Si", 0.1667, 0.8333, 0.3819], ["Si", 0.0, 0.0, 0.3819], ["Si", 0.1667, 0.3333, 0.3819], ["Si", 0.3333, 0.6667, 0.3819], ["Si", 0.3333, 0.1667, 0.3819], ["Si", 0.5, 0.5, 0.3819], ["Si", 0.6667, 0.8333, 0.3819], ["Si", 0.5, 1.0, 0.3819], ["Si", 0.6667, 0.3333, 0.3819], ["Si", 0.8333, 0.6667, 0.3819], ["Si", 0.8333, 0.1667, 0.3819], ["C", 0.1667, 0.6667, 0.368], ["C", 0.3333, 0.0, 0.368], ["C", 0.1667, 0.1667, 0.368], ["C", 0.3333, 0.5, 0.368], ["C", 0.5, 0.8333, 0.368], ["C", 0.5, 0.3333, 0.368], ["C", 0.6667, 0.6667, 0.368], ["C", 0.8333, 0.0, 0.368], ["C", 0.6667, 0.1667, 0.368], ["C", 0.8333, 0.5, 0.368], ["C", 0.0, 0.8333, 0.368], ["C", 0.0, 0.3333, 0.368], ["H", 0.1667, 0.6667, 0.3444], ["H", 0.3333, 0.0, 0.3444], ["H", 0.1667, 0.1667, 0.3444], ["H", 0.3333, 0.5, 0.3444], ["H", 0.5, 0.8333, 0.3444], ["H", 0.5, 0.3333, 0.3444], ["H", 0.6667, 0.6667, 0.3444], ["H", 0.8333, 0.0, 0.3444], ["H", 0.6667, 0.1667, 0.3444], ["H", 0.8333, 0.5, 0.3444], ["H", 0.0, 0.8333, 0.3444], ["H", 0.0, 0.3333, 0.3444], ["Si", 0.0001, 0.5002, 0.9985], ["Si", 0.169, 0.8376, 0.9992], ["Si", 0.0016, 0.0006, 0.9994], ["Si", 0.1736, 0.3409, 0.9992], ["Si", 0.3315, 0.6708, 0.0004], ["Si", 0.3342, 0.169, 0.9988], ["Si", 0.5007, 0.5083, 0.9989], ["Si", 0.6679, 0.8371, 0.0071], ["Si", 0.5034, 0.0067, 0.9979], ["Si", 0.6716, 0.3378, 0.9988], ["Si", 0.8397, 0.6693, 0.9991], ["Si", 0.8374, 0.1691, 0.9989], ["C", 0.1647, 0.6688, 0.0137], ["C", 0.336, 0.0038, 0.0133], ["C", 0.1679, 0.169, 0.013], ["C", 0.337, 0.5065, 0.0143], ["C", 0.5011, 0.8381, 0.0138], ["C", 0.502, 0.3388, 0.0121], ["C", 0.6707, 0.6697, 0.0134], ["C", 0.8362, 0.003, 0.0143], ["C", 0.6703, 0.1704, 0.013], ["C", 0.8353, 0.5026, 0.0136], ["C", 0.002, 0.8358, 0.0138], ["C", 0.0032, 0.3357, 0.0132], ["Si", 0.1655, 0.6665, 0.0551], ["Si", 0.3338, 0.001, 0.0549], ["Si", 0.1671, 0.1669, 0.0549], ["Si", 0.3335, 0.5005, 0.0554], ["Si", 0.4996, 0.8345, 0.056], ["Si", 0.5, 0.3339, 0.0546], ["Si", 0.6673, 0.6662, 0.0559], ["Si", 0.8344, 0.0012, 0.0562], ["Si", 0.6673, 0.1678, 0.0548], ["Si", 0.8341, 0.5003, 0.0551], ["Si", 0.0008, 0.8337, 0.0552], ["Si", 0.0006, 0.3342, 0.0549], ["C", 0.1667, 0.5, 0.0692], ["C", 0.3333, 0.8333, 0.0692], ["C", 0.1667, 1.0, 0.0692], ["C", 0.3333, 0.3333, 0.0692], ["C", 0.5, 0.6667, 0.0692], ["C", 0.5, 0.1667, 0.0692], ["C", 0.6667, 0.5, 0.0692], ["C", 0.8333, 0.8333, 0.0692], ["C", 0.6667, 1.0, 0.0692], ["C", 0.8333, 0.3333, 0.0692], ["C", 0.0, 0.6667, 0.0692], ["C", 0.0, 0.1667, 0.0692], ["Si", 0.1667, 0.5, 0.111], ["Si", 0.3333, 0.8333, 0.111], ["Si", 0.1667, 1.0, 0.111], ["Si", 0.3333, 0.3333, 0.111], ["Si", 0.5, 0.6667, 0.111], ["Si", 0.5, 0.1667, 0.111], ["Si", 0.6667, 0.5, 0.111], ["Si", 0.8333, 0.8333, 0.111], ["Si", 0.6667, 1.0, 0.111], ["Si", 0.8333, 0.3333, 0.111], ["Si", 0.0, 0.6667, 0.111], ["Si", 0.0, 0.1667, 0.111], ["C", 0.1667, 0.6667, 0.1248], ["C", 0.3333, 0.0, 0.1248], ["C", 0.1667, 0.1667, 0.1248], ["C", 0.3333, 0.5, 0.1248], ["C", 0.5, 0.8333, 0.1248], ["C", 0.5, 0.3333, 0.1248], ["C", 0.6667, 0.6667, 0.1248], ["C", 0.8333, 0.0, 0.1248], ["C", 0.6667, 0.1667, 0.1248], ["C", 0.8333, 0.5, 0.1248], ["C", 0.0, 0.8333, 0.1248], ["C", 0.0, 0.3333, 0.1248], ["Si", 0.1667, 0.6667, 0.1664], ["Si", 0.3333, 0.0, 0.1664], ["Si", 0.1667, 0.1667, 0.1664], ["Si", 0.3333, 0.5, 0.1664], ["Si", 0.5, 0.8333, 0.1664], ["Si", 0.5, 0.3333, 0.1664], ["Si", 0.6667, 0.6667, 0.1664], ["Si", 0.8333, 0.0, 0.1664], ["Si", 0.6667, 0.1667, 0.1664], ["Si", 0.8333, 0.5, 0.1664], ["Si", 0.0, 0.8333, 0.1664], ["Si", 0.0, 0.3333, 0.1664], ["C", 1.0, 0.5, 0.1802], ["C", 0.1667, 0.8333, 0.1802], ["C", 0.0, 0.0, 0.1802], ["C", 0.1667, 0.3333, 0.1802], ["C", 0.3333, 0.6667, 0.1802], ["C", 0.3333, 0.1667, 0.1802], ["C", 0.5, 0.5, 0.1802], ["C", 0.6667, 0.8333, 0.1802], ["C", 0.5, 1.0, 0.1802], ["C", 0.6667, 0.3333, 0.1802], ["C", 0.8333, 0.6667, 0.1802], ["C", 0.8333, 0.1667, 0.1802], ["Si", 1.0, 0.5, 0.2219], ["Si", 0.1667, 0.8333, 0.2219], ["Si", 0.0, 0.0, 0.2219], ["Si", 0.1667, 0.3333, 0.2219], ["Si", 0.3333, 0.6667, 0.2219], ["Si", 0.3333, 0.1667, 0.2219], ["Si", 0.5, 0.5, 0.2219], ["Si", 0.6667, 0.8333, 0.2219], ["Si", 0.5, 1.0, 0.2219], ["Si", 0.6667, 0.3333, 0.2219], ["Si", 0.8333, 0.6667, 0.2219], ["Si", 0.8333, 0.1667, 0.2219], ["C", 0.1667, 0.6667, 0.2358], ["C", 0.3333, 0.0, 0.2358], ["C", 0.1667, 0.1667, 0.2358], ["C", 0.3333, 0.5, 0.2358], ["C", 0.5, 0.8333, 0.2358], ["C", 0.5, 0.3333, 0.2358], ["C", 0.6667, 0.6667, 0.2358], ["C", 0.8333, 0.0, 0.2358], ["C", 0.6667, 0.1667, 0.2358], ["C", 0.8333, 0.5, 0.2358], ["C", 0.0, 0.8333, 0.2358], ["C", 0.0, 0.3333, 0.2358], ["H", 0.1667, 0.6667, 0.2594], ["H", 0.3333, 0.0, 0.2594], ["H", 0.1667, 0.1667, 0.2594], ["H", 0.3333, 0.5, 0.2594], ["H", 0.5, 0.8333, 0.2594], ["H", 0.5, 0.3333, 0.2594], ["H", 0.6667, 0.6667, 0.2594], ["H", 0.8333, 0.0, 0.2594], ["H", 0.6667, 0.1667, 0.2594], ["H", 0.8333, 0.5, 0.2594], ["H", 0.0, 0.8333, 0.2594], ["H", 0.0, 0.3333, 0.2594], ["Sm", 0.1349, 0.6502, 0.6722], ["O", 0.6513, 0.8401, 0.7005], ["O", 0.5363, 0.7489, 0.7974], ["Sm", 0.3495, 0.3918, 0.8605], ["O", 0.5867, 0.2075, 0.7946], ["O", 0.8559, 0.5043, 0.7794], ["Sm", 0.6929, 0.9441, 0.8805], ["Sm", 0.8374, 0.3155, 0.6736], ["O", 0.2536, 0.5533, 0.8531], ["Sm", 0.8137, 0.8239, 0.6682], ["O", 0.6783, 0.343, 0.9627], ["O", 0.1579, 0.2314, 0.7498], ["O", 0.5101, 0.5294, 0.9627], ["O", 0.3676, 0.3996, 0.9077], ["O", 0.9462, 0.5119, 0.7059], ["O", 0.5307, 0.9374, 0.7524], ["O", 0.3623, 0.3932, 0.8092], ["O", 0.7785, 0.1791, 0.8842], ["O", 0.968, 0.9721, 0.7023], ["O", 0.285, 0.61, 0.7533], ["Sm", 0.1058, 0.1823, 0.931], ["O", 0.6582, 0.841, 0.6396], ["O", 0.668, 0.3273, 0.6416], ["O", 0.3313, 0.683, 0.9654], ["O", 0.7928, 0.6567, 0.8172], ["Sm", 0.613, 0.4433, 0.8038], ["Sm", 0.0748, 0.9839, 0.7445], ["Sm", 1.0, 0.3544, 0.8686], ["O", 0.8987, 0.7493, 0.9025], ["Sm", 0.2974, 0.5791, 0.8012], ["O", 0.1693, 0.4702, 0.6912], ["Sm", 0.3716, 0.5853, 0.9305], ["O", 0.5, 0.0071, 0.9627], ["O", 0.8472, 0.1691, 0.6407], ["Sm", 0.0245, 0.9581, 0.8739], ["O", 0.8145, 0.2414, 0.7491], ["Sm", 0.1365, 0.2131, 0.8016], ["O", 0.5865, 0.7648, 0.913], ["Sm", 0.8255, 0.295, 0.931], ["O", 0.894, 0.4837, 0.8987], ["O", 0.0392, 0.9661, 0.7957], ["Sm", 0.0202, 0.6665, 0.9311], ["O", 0.3393, 0.6739, 0.6421], ["Sm", 0.7976, 0.8216, 0.9358], ["O", 0.4588, 0.5414, 0.7119], ["Sm", 0.5287, 0.9582, 0.8038], ["Sm", 0.8385, 0.2968, 0.7967], ["O", 0.8443, 0.6744, 0.9632], ["O", 0.8448, 0.1597, 0.9635], ["O", 0.3195, 0.8099, 0.6983], ["O", 0.5382, 0.1963, 0.9084], ["Sm", 0.8135, 0.5503, 0.7374], ["Sm", 0.2851, 0.8189, 0.744], ["Sm", 0.7826, 0.8609, 0.8052], ["Sm", 0.0197, 0.735, 0.8005], ["O", 0.2389, 0.7745, 0.9062], ["O", 0.5956, 0.5188, 0.7597], ["Sm", 0.4883, 0.2094, 0.6718], ["Sm", 0.5498, 0.7076, 0.7449], ["O", 0.9867, 0.4934, 0.9626], ["O", 0.335, 0.1703, 0.9622], ["O", 0.9, 0.0113, 0.9066], ["O", 0.5987, 0.3416, 0.7135], ["O", 0.3137, 0.2577, 0.6859], ["O", 0.0553, 0.3449, 0.9117], ["O", 0.4955, 0.9651, 0.8537], ["Sm", 0.5033, 0.3448, 0.9358], ["O", 0.9885, 0.4854, 0.64], ["O", 0.1979, 0.3563, 0.964], ["O", 0.0489, 0.7654, 0.7503], ["O", 0.939, 0.2172, 0.7008], ["O", 0.2011, 0.0638, 0.905], ["O", 0.8341, 0.6734, 0.6409], ["Sm", 0.3392, 0.9886, 0.9306], ["O", 0.9918, 0.9978, 0.64], ["Sm", 0.6149, 0.2163, 0.864], ["O", 0.7981, 0.8705, 0.7553], ["Sm", 0.3615, 0.4975, 0.6694], ["O", 0.0756, 0.3778, 0.7941], ["O", 0.4844, 0.0277, 0.6394], ["Sm", 0.5167, 0.8933, 0.6718], ["O", 0.5741, 0.4087, 0.8547], ["O", 0.987, 0.9948, 0.9638], ["O", 0.1633, 0.823, 0.6409], ["Sm", 0.0791, 0.1741, 0.6737], ["Sm", 0.8266, 0.5902, 0.8646], ["O", 0.2656, 0.7788, 0.8042], ["Sm", 0.5746, 0.1609, 0.7425], ["O", 0.8084, 0.8797, 0.8528], ["Sm", 0.0721, 0.3998, 0.7339], ["O", 0.763, 0.0633, 0.8087], ["O", 0.5127, 0.4897, 0.6393], ["O", 0.1222, 0.2177, 0.8514], ["O", 0.1821, 0.3333, 0.6384], ["O", 0.1667, 0.8421, 0.9633], ["Sm", 0.7877, 0.0346, 0.727], ["O", 0.0587, 0.7683, 0.8499], ["Sm", 0.2644, 0.7712, 0.8594], ["Sm", 0.3961, 0.3393, 0.7322], ["O", 0.8312, 0.3914, 0.8409], ["O", 0.6192, 0.1128, 0.6942], ["O", 0.3271, 0.0659, 0.7411]]}, "structure_after_r2scan": {"lattice_angstrom": [[9.228, 5.328, 0.0], [-9.228, 5.328, 0.0], [0.0, 0.0, 45.387]], "sites_fractional": [["Si", 0.996, 0.493, 0.6022], ["Si", 0.1648, 0.8331, 0.6045], ["Si", 0.9904, 0.9878, 0.6029], ["Si", 0.1685, 0.3336, 0.6022], ["Si", 0.3293, 0.6659, 0.6043], ["Si", 0.3297, 0.1641, 0.5947], ["Si", 0.5032, 0.502, 0.6054], ["Si", 0.6624, 0.8343, 0.6029], ["Si", 0.4996, 0.0064, 0.603], ["Si", 0.6696, 0.3313, 0.6044], ["Si", 0.8374, 0.6617, 0.6043], ["Si", 0.838, 0.1642, 0.6039], ["C", 0.1638, 0.6649, 0.5902], ["C", 0.3309, 0.9983, 0.5885], ["C", 0.1607, 0.1607, 0.5895], ["C", 0.3364, 0.5018, 0.5902], ["C", 0.4953, 0.8344, 0.5902], ["C", 0.5001, 0.3324, 0.5908], ["C", 0.6687, 0.6668, 0.5909], ["C", 0.8306, 0.9968, 0.5889], ["C", 0.6702, 0.167, 0.59], ["C", 0.8305, 0.4957, 0.5891], ["C", 0.9995, 0.8292, 0.5892], ["C", 0.0015, 0.3305, 0.5887], ["Si", 0.1658, 0.6662, 0.5487], ["Si", 0.3325, 0.9987, 0.547], ["Si", 0.1646, 0.165, 0.5472], ["Si", 0.3343, 0.5016, 0.5487], ["Si", 0.4993, 0.8336, 0.5486], ["Si", 0.5009, 0.334, 0.5478], ["Si", 0.6673, 0.6671, 0.549], ["Si", 0.8324, 0.9991, 0.5481], ["Si", 0.6684, 0.167, 0.5486], ["Si", 0.8329, 0.4992, 0.5482], ["Si", 0.9993, 0.8318, 0.5483], ["Si", 0.0001, 0.3331, 0.548], ["C", 0.1667, 0.5, 0.5346], ["C", 0.3333, 0.8333, 0.5346], ["C", 0.1667, 1.0, 0.5346], ["C", 0.3333, 0.3333, 0.5346], ["C", 0.5, 0.6667, 0.5346], ["C", 0.5, 0.1667, 0.5346], ["C", 0.6667, 0.5, 0.5346], ["C", 0.8333, 0.8333, 0.5346], ["C", 0.6667, 1.0, 0.5346], ["C", 0.8333, 0.3333, 0.5346], ["C", 0.0, 0.6667, 0.5346], ["C", 0.0, 0.1667, 0.5346], ["Si", 0.1667, 0.5, 0.4928], ["Si", 0.3333, 0.8333, 0.4928], ["Si", 0.1667, 1.0, 0.4928], ["Si", 0.3333, 0.3333, 0.4928], ["Si", 0.5, 0.6667, 0.4928], ["Si", 0.5, 0.1667, 0.4928], ["Si", 0.6667, 0.5, 0.4928], ["Si", 0.8333, 0.8333, 0.4928], ["Si", 0.6667, 1.0, 0.4928], ["Si", 0.8333, 0.3333, 0.4928], ["Si", 0.0, 0.6667, 0.4928], ["Si", 0.0, 0.1667, 0.4928], ["C", 0.1667, 0.6667, 0.4789], ["C", 0.3333, 0.0, 0.4789], ["C", 0.1667, 0.1667, 0.4789], ["C", 0.3333, 0.5, 0.4789], ["C", 0.5, 0.8333, 0.4789], ["C", 0.5, 0.3333, 0.4789], ["C", 0.6667, 0.6667, 0.4789], ["C", 0.8333, 0.0, 0.4789], ["C", 0.6667, 0.1667, 0.4789], ["C", 0.8333, 0.5, 0.4789], ["C", 0.0, 0.8333, 0.4789], ["C", 0.0, 0.3333, 0.4789], ["Si", 0.1667, 0.6667, 0.4374], ["Si", 0.3333, 0.0, 0.4374], ["Si", 0.1667, 0.1667, 0.4374], ["Si", 0.3333, 0.5, 0.4374], ["Si", 0.5, 0.8333, 0.4374], ["Si", 0.5, 0.3333, 0.4374], ["Si", 0.6667, 0.6667, 0.4374], ["Si", 0.8333, 0.0, 0.4374], ["Si", 0.6667, 0.1667, 0.4374], ["Si", 0.8333, 0.5, 0.4374], ["Si", 0.0, 0.8333, 0.4374], ["Si", 0.0, 0.3333, 0.4374], ["C", 1.0, 0.5, 0.4236], ["C", 0.1667, 0.8333, 0.4236], ["C", 0.0, 0.0, 0.4236], ["C", 0.1667, 0.3333, 0.4236], ["C", 0.3333, 0.6667, 0.4236], ["C", 0.3333, 0.1667, 0.4236], ["C", 0.5, 0.5, 0.4236], ["C", 0.6667, 0.8333, 0.4236], ["C", 0.5, 1.0, 0.4236], ["C", 0.6667, 0.3333, 0.4236], ["C", 0.8333, 0.6667, 0.4236], ["C", 0.8333, 0.1667, 0.4236], ["Si", 1.0, 0.5, 0.3819], ["Si", 0.1667, 0.8333, 0.3819], ["Si", 0.0, 0.0, 0.3819], ["Si", 0.1667, 0.3333, 0.3819], ["Si", 0.3333, 0.6667, 0.3819], ["Si", 0.3333, 0.1667, 0.3819], ["Si", 0.5, 0.5, 0.3819], ["Si", 0.6667, 0.8333, 0.3819], ["Si", 0.5, 1.0, 0.3819], ["Si", 0.6667, 0.3333, 0.3819], ["Si", 0.8333, 0.6667, 0.3819], ["Si", 0.8333, 0.1667, 0.3819], ["C", 0.1667, 0.6667, 0.368], ["C", 0.3333, 0.0, 0.368], ["C", 0.1667, 0.1667, 0.368], ["C", 0.3333, 0.5, 0.368], ["C", 0.5, 0.8333, 0.368], ["C", 0.5, 0.3333, 0.368], ["C", 0.6667, 0.6667, 0.368], ["C", 0.8333, 0.0, 0.368], ["C", 0.6667, 0.1667, 0.368], ["C", 0.8333, 0.5, 0.368], ["C", 0.0, 0.8333, 0.368], ["C", 0.0, 0.3333, 0.368], ["H", 0.1667, 0.6667, 0.3444], ["H", 0.3333, 0.0, 0.3444], ["H", 0.1667, 0.1667, 0.3444], ["H", 0.3333, 0.5, 0.3444], ["H", 0.5, 0.8333, 0.3444], ["H", 0.5, 0.3333, 0.3444], ["H", 0.6667, 0.6667, 0.3444], ["H", 0.8333, 0.0, 0.3444], ["H", 0.6667, 0.1667, 0.3444], ["H", 0.8333, 0.5, 0.3444], ["H", 0.0, 0.8333, 0.3444], ["H", 0.0, 0.3333, 0.3444], ["Si", 0.9996, 0.4978, 0.9994], ["Si", 0.1673, 0.8336, 0.0006], ["Si", 0.9978, 0.995, 0.0], ["Si", 0.1723, 0.3396, 1.0], ["Si", 0.3332, 0.6703, 0.001], ["Si", 0.3318, 0.1654, 0.9995], ["Si", 0.5017, 0.5098, 0.9994], ["Si", 0.6669, 0.8364, 0.0101], ["Si", 0.5076, 0.007, 0.999], ["Si", 0.6713, 0.3374, 0.9999], ["Si", 0.8383, 0.6676, 0.0011], ["Si", 0.8395, 0.1688, 0.9999], ["C", 0.1652, 0.6662, 0.0142], ["C", 0.3367, 0.0016, 0.0135], ["C", 0.1655, 0.1663, 0.0131], ["C", 0.3368, 0.5051, 0.0146], ["C", 0.501, 0.8377, 0.0148], ["C", 0.5005, 0.3372, 0.0123], ["C", 0.6702, 0.6697, 0.0146], ["C", 0.8353, 0.0017, 0.0151], ["C", 0.6723, 0.171, 0.0137], ["C", 0.8353, 0.5011, 0.0145], ["C", 0.0019, 0.8339, 0.0149], ["C", 0.0036, 0.3349, 0.0141], ["Si", 0.1654, 0.6656, 0.0553], ["Si", 0.3341, 0.0007, 0.055], ["Si", 0.1666, 0.1663, 0.0549], ["Si", 0.3333, 0.5002, 0.0555], ["Si", 0.4992, 0.8342, 0.0566], ["Si", 0.4994, 0.3337, 0.0546], ["Si", 0.6671, 0.6663, 0.0566], ["Si", 0.8344, 0.0011, 0.0568], ["Si", 0.6678, 0.168, 0.0551], ["Si", 0.8344, 0.5001, 0.0555], ["Si", 0.001, 0.8334, 0.0557], ["Si", 0.0005, 0.3342, 0.0552], ["C", 0.1667, 0.5, 0.0692], ["C", 0.3333, 0.8333, 0.0692], ["C", 0.1667, 1.0, 0.0692], ["C", 0.3333, 0.3333, 0.0692], ["C", 0.5, 0.6667, 0.0692], ["C", 0.5, 0.1667, 0.0692], ["C", 0.6667, 0.5, 0.0692], ["C", 0.8333, 0.8333, 0.0692], ["C", 0.6667, 1.0, 0.0692], ["C", 0.8333, 0.3333, 0.0692], ["C", 0.0, 0.6667, 0.0692], ["C", 0.0, 0.1667, 0.0692], ["Si", 0.1667, 0.5, 0.111], ["Si", 0.3333, 0.8333, 0.111], ["Si", 0.1667, 1.0, 0.111], ["Si", 0.3333, 0.3333, 0.111], ["Si", 0.5, 0.6667, 0.111], ["Si", 0.5, 0.1667, 0.111], ["Si", 0.6667, 0.5, 0.111], ["Si", 0.8333, 0.8333, 0.111], ["Si", 0.6667, 1.0, 0.111], ["Si", 0.8333, 0.3333, 0.111], ["Si", 0.0, 0.6667, 0.111], ["Si", 0.0, 0.1667, 0.111], ["C", 0.1667, 0.6667, 0.1248], ["C", 0.3333, 0.0, 0.1248], ["C", 0.1667, 0.1667, 0.1248], ["C", 0.3333, 0.5, 0.1248], ["C", 0.5, 0.8333, 0.1248], ["C", 0.5, 0.3333, 0.1248], ["C", 0.6667, 0.6667, 0.1248], ["C", 0.8333, 0.0, 0.1248], ["C", 0.6667, 0.1667, 0.1248], ["C", 0.8333, 0.5, 0.1248], ["C", 0.0, 0.8333, 0.1248], ["C", 0.0, 0.3333, 0.1248], ["Si", 0.1667, 0.6667, 0.1664], ["Si", 0.3333, 0.0, 0.1664], ["Si", 0.1667, 0.1667, 0.1664], ["Si", 0.3333, 0.5, 0.1664], ["Si", 0.5, 0.8333, 0.1664], ["Si", 0.5, 0.3333, 0.1664], ["Si", 0.6667, 0.6667, 0.1664], ["Si", 0.8333, 0.0, 0.1664], ["Si", 0.6667, 0.1667, 0.1664], ["Si", 0.8333, 0.5, 0.1664], ["Si", 0.0, 0.8333, 0.1664], ["Si", 0.0, 0.3333, 0.1664], ["C", 1.0, 0.5, 0.1802], ["C", 0.1667, 0.8333, 0.1802], ["C", 0.0, 0.0, 0.1802], ["C", 0.1667, 0.3333, 0.1802], ["C", 0.3333, 0.6667, 0.1802], ["C", 0.3333, 0.1667, 0.1802], ["C", 0.5, 0.5, 0.1802], ["C", 0.6667, 0.8333, 0.1802], ["C", 0.5, 1.0, 0.1802], ["C", 0.6667, 0.3333, 0.1802], ["C", 0.8333, 0.6667, 0.1802], ["C", 0.8333, 0.1667, 0.1802], ["Si", 1.0, 0.5, 0.2219], ["Si", 0.1667, 0.8333, 0.2219], ["Si", 0.0, 0.0, 0.2219], ["Si", 0.1667, 0.3333, 0.2219], ["Si", 0.3333, 0.6667, 0.2219], ["Si", 0.3333, 0.1667, 0.2219], ["Si", 0.5, 0.5, 0.2219], ["Si", 0.6667, 0.8333, 0.2219], ["Si", 0.5, 1.0, 0.2219], ["Si", 0.6667, 0.3333, 0.2219], ["Si", 0.8333, 0.6667, 0.2219], ["Si", 0.8333, 0.1667, 0.2219], ["C", 0.1667, 0.6667, 0.2358], ["C", 0.3333, 0.0, 0.2358], ["C", 0.1667, 0.1667, 0.2358], ["C", 0.3333, 0.5, 0.2358], ["C", 0.5, 0.8333, 0.2358], ["C", 0.5, 0.3333, 0.2358], ["C", 0.6667, 0.6667, 0.2358], ["C", 0.8333, 0.0, 0.2358], ["C", 0.6667, 0.1667, 0.2358], ["C", 0.8333, 0.5, 0.2358], ["C", 0.0, 0.8333, 0.2358], ["C", 0.0, 0.3333, 0.2358], ["H", 0.1667, 0.6667, 0.2594], ["H", 0.3333, 0.0, 0.2594], ["H", 0.1667, 0.1667, 0.2594], ["H", 0.3333, 0.5, 0.2594], ["H", 0.5, 0.8333, 0.2594], ["H", 0.5, 0.3333, 0.2594], ["H", 0.6667, 0.6667, 0.2594], ["H", 0.8333, 0.0, 0.2594], ["H", 0.6667, 0.1667, 0.2594], ["H", 0.8333, 0.5, 0.2594], ["H", 0.0, 0.8333, 0.2594], ["H", 0.0, 0.3333, 0.2594], ["Sm", 0.0942, 0.6506, 0.6697], ["O", 0.6037, 0.7803, 0.6995], ["O", 0.5057, 0.7194, 0.7983], ["Sm", 0.3183, 0.3693, 0.8641], ["O", 0.5519, 0.1719, 0.7955], ["O", 0.8151, 0.4644, 0.7763], ["Sm", 0.6649, 0.9159, 0.8785], ["Sm", 0.8318, 0.308, 0.6727], ["O", 0.2386, 0.5398, 0.8576], ["Sm", 0.7827, 0.7807, 0.6665], ["O", 0.6768, 0.3426, 0.9641], ["O", 0.1133, 0.2011, 0.7525], ["O", 0.5192, 0.5405, 0.9638], ["O", 0.3272, 0.3664, 0.9116], ["O", 0.911, 0.5113, 0.7035], ["O", 0.5088, 0.9106, 0.7524], ["O", 0.3314, 0.3596, 0.8098], ["O", 0.7599, 0.163, 0.8828], ["O", 0.9328, 0.9359, 0.7009], ["O", 0.2311, 0.5777, 0.7579], ["Sm", 0.0869, 0.1669, 0.9323], ["O", 0.652, 0.8404, 0.6387], ["O", 0.6651, 0.3271, 0.6404], ["O", 0.3428, 0.6908, 0.9663], ["O", 0.7606, 0.6223, 0.8155], ["Sm", 0.5783, 0.405, 0.8046], ["Sm", 0.041, 0.9534, 0.7448], ["Sm", 0.9713, 0.3565, 0.8679], ["O", 0.8528, 0.7229, 0.9067], ["Sm", 0.2673, 0.5475, 0.8053], ["O", 0.1068, 0.4341, 0.6854], ["Sm", 0.2959, 0.5565, 0.9286], ["O", 0.5197, 0.012, 0.9638], ["O", 0.8547, 0.1633, 0.6394], ["Sm", 0.0033, 0.9353, 0.8759], ["O", 0.7976, 0.2029, 0.7509], ["Sm", 0.1039, 0.1747, 0.8057], ["O", 0.5427, 0.7371, 0.9105], ["Sm", 0.7943, 0.2679, 0.9316], ["O", 0.8697, 0.4667, 0.8978], ["O", 0.0073, 0.9275, 0.7967], ["Sm", 0.9941, 0.6551, 0.9328], ["O", 0.3244, 0.6666, 0.6407], ["Sm", 0.7481, 0.7948, 0.9394], ["O", 0.3544, 0.487, 0.7183], ["Sm", 0.4912, 0.9309, 0.8051], ["Sm", 0.8101, 0.2655, 0.7988], ["O", 0.8332, 0.6668, 0.9656], ["O", 0.854, 0.1568, 0.9647], ["O", 0.2914, 0.7682, 0.6983], ["O", 0.5367, 0.1884, 0.9116], ["Sm", 0.7808, 0.5533, 0.7368], ["Sm", 0.2571, 0.7947, 0.7441], ["Sm", 0.7527, 0.8265, 0.8057], ["Sm", 0.9908, 0.6958, 0.8019], ["O", 0.2226, 0.7339, 0.9109], ["O", 0.5507, 0.4827, 0.7595], ["Sm", 0.4744, 0.2038, 0.67], ["Sm", 0.505, 0.6698, 0.7462], ["O", 0.9867, 0.4861, 0.9635], ["O", 0.3278, 0.16, 0.9631], ["O", 0.8671, 0.9902, 0.9078], ["O", 0.5758, 0.3282, 0.7123], ["O", 0.2889, 0.2369, 0.6852], ["O", 0.0472, 0.3443, 0.9115], ["O", 0.4643, 0.9467, 0.8559], ["Sm", 0.4934, 0.3458, 0.9375], ["O", 0.9813, 0.475, 0.6374], ["O", 0.1921, 0.3554, 0.9647], ["O", 0.0228, 0.7377, 0.7512], ["O", 0.9078, 0.1816, 0.7008], ["O", 0.1825, 0.0245, 0.9078], ["O", 0.8528, 0.6568, 0.6399], ["Sm", 0.3378, 0.9683, 0.933], ["O", 0.9711, 0.9686, 0.6384], ["Sm", 0.5849, 0.1963, 0.865], ["O", 0.7685, 0.8118, 0.7534], ["Sm", 0.333, 0.489, 0.6703], ["O", 0.0395, 0.3445, 0.812], ["O", 0.4859, 0.0281, 0.638], ["Sm", 0.4908, 0.8716, 0.6702], ["O", 0.5384, 0.3899, 0.8571], ["O", 0.9712, 0.9771, 0.9649], ["O", 0.1764, 0.8449, 0.6397], ["Sm", 0.0501, 0.1495, 0.6707], ["Sm", 0.7802, 0.5803, 0.866], ["O", 0.2399, 0.7541, 0.8079], ["Sm", 0.5622, 0.1477, 0.7421], ["O", 0.7719, 0.8153, 0.8548], ["Sm", 0.0539, 0.3777, 0.732], ["O", 0.7313, 0.0287, 0.8149], ["O", 0.5119, 0.4988, 0.6411], ["O", 0.1061, 0.1689, 0.8551], ["O", 0.1803, 0.3236, 0.6371], ["O", 0.1594, 0.8324, 0.965], ["Sm", 0.7551, 0.9936, 0.7259], ["O", 0.0274, 0.7422, 0.8525], ["Sm", 0.2395, 0.7528, 0.8629], ["Sm", 0.3543, 0.2958, 0.7342], ["O", 0.7867, 0.3801, 0.8393], ["O", 0.599, 0.0904, 0.6949], ["O", 0.2987, 0.0408, 0.7417]]}, "definitions": "The barrier for holes is the channel's valence edge less the insulator's, and that for electrons is the insulator's conduction edge less the channel's. By our own rule, the glass's valence edge passes over one filled level for every 20 anions, which in oxides usually puts it 0.2 to 0.7 eV under the highest, and with nitrogen can put it further. Its conduction edge passes over up to as many empty levels that are spread over fewer than ten atoms.", "notes_on_the_results": {"caveats": ["Half or more of this design's stacks partly crystallised, so its mean barriers aren't those of a wholly amorphous insulator."]}, "run_times": ["r²SCAN and HSE06 on the channel's crystal in our DFT code (8 atoms): 8 s on 16 vCPUs (Intel Xeon).", "melt, quench and vibrations of the glass with PET-MAD, 6 runs (95 atoms): 1,280 to 1,773 s each on 4 vCPUs (AMD EPYC).", "r²SCAN relaxation of the glass in our DFT code, 6 runs (95 atoms): 160 to 521 s each on 16 vCPUs (AMD EPYC, Intel Xeon).", "levels of the glass in our DFT code, once with HSE06 and twice with dielectric-dependent PBE0, 6 runs (95 atoms): 225 to 435 s each on 16 vCPUs (AMD EPYC, Intel Xeon).", "melt and quench of the insulator on the channel with PET-MAD, 10 runs (270 atoms): 891 to 1,647 s each on 16 vCPUs (AMD EPYC, Intel Xeon).", "r²SCAN relaxation of the stack in our DFT code, 10 runs (366 atoms): 288 to 755 s each on 16 vCPUs (AMD EPYC, Intel Xeon)."]}